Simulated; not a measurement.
{"formula": "K3InSe3", "space_group": "C2/m", "property": "Bader charges", "method": {"name": "r²SCAN+rVV10, with Bader's analysis of the density", "program": "our DFT code", "known_error": "In our tests on over 100 crystals, our DFT code's and VASP's mean charges of an element differed by 0.01 e in the median, and by about 0.3 e at most, in perchlorates, where our DFT code's match a calculation with all the electrons."}, "notes": ["Sites are numbered by element in the order of the structure's list, and are given only where an element's atoms differ by 0.05 e or more.", "A Bader charge is not an oxidation state: in a salt it's usually smaller, and in an alloy it also counts how the atoms share the space.", "Our own script averages the atoms' charges, and gives any maximum of the density on a bond between two like atoms of a non-metal or metalloid to those atoms.", "The remaining notes are on the crystal's structure and ground state.", "The gap in r²SCAN+rVV10 is typically 20 to 30% too narrow, by our tests."], "values": {"mean_charges_e": {"K": 0.81, "In": 1.07, "Se": -1.17}, "charges_of_unlike_sites_e": {"Se1": -1.11, "Se2": -1.2}, "mean_basin_volumes_Å3": {"K": 23.1, "In": 21.0, "Se": 46.6}}, "structure": {"cell": {"a": 8.976, "b": 13.615, "c": 7.837, "beta": 99.82}, "sites": [["K", "4g", 0, 0.175, 0], ["K", "4h", 0, 0.2389, 0.5], ["K", "4i", 0.396, 0, 0.1429], ["In", "4i", 0.1815, 0, 0.6475], ["Se", "4i", 0.1053, 0, 0.3068], ["Se", "8j", 0.1933, 0.3449, 0.22]], "relaxed_in": "r²SCAN+rVV10", "starting_structure": "a calculated one from the Open Quantum Materials Database"}, "ground_state": {"method": "r²SCAN+rVV10", "program": "our DFT code", "energy_above_hull_meV_per_atom": 6, "magnetic_order": "none"}, "notes_on_the_results": {"notes": ["The basins leave out 3% of the cell, where the density is under 0.001 electrons per bohr³.", "The remaining notes are on the crystal's structure and ground state.", "The crystal lies 6 meV per atom above another structure of this formula, one built by analogy with a form of Cs₃InO₃, in space group P2_1/c."]}, "run_times": {"this_property": ["Our DFT code, r²SCAN+rVV10 single point with Bader charges (14 atoms, 96 k-points): 25 s on 16 vCPUs (Intel Xeon)."]}}